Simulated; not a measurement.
{"formula": "Ba2BiGaO6", "space_group": "Fm-3m", "property": "relaxed structure and formation energy", "method": {"name": "r²SCAN", "program": "dft", "known_error": "On oxides and halides in our tests, it missed measured formation enthalpies by 0.07 eV per atom and volumes by 1% on average. Its competing phases and elements may have used one too. Put on one zero, their energies agreed within 0.13 meV per atom in nine of ten, but about one magnetic run in fifty ended in another state."}, "notes": ["A learned potential took the relaxation's first steps, and DFT finished it. No distortion of lower symmetry was looked for, except any that an order of spins or orbitals brings, so the crystal may be unstable against one.", "The values with spin–orbit coupling rest on a further run, with no atom moved. All the others leave it out. In our tests on four compounds of Pb, formation energies lay 0.12 eV per atom below measured enthalpies on average without the coupling, and 0.03 below with it.", "The hull is built from a list of measured and predicted phases of these elements, in the same method. Most of those were relaxed by a learned potential and then loosely by DFT, which in a few left the potential's cell as it was.", "Without spin–orbit coupling, which lowers free atoms of Tl, Pb, Bi and Po, the cohesive energy is too high.", "Our list of phases has no other structure of this formula, so none was compared."], "caution": "Some of these results are doubtful; see the notes after them.", "values": {"formation_energy_eV_per_atom": -2.164, "energy_above_hull_meV_per_atom": 5, "cohesive_energy_eV_per_atom": 4.79, "band_gap_eV": 0.0, "states_at_fermi_level_per_eV_per_atom": 0.04, "unenhanced_sommerfeld_coefficient_mJ_per_K2_per_mol_of_atoms": 0.1, "density_g_per_cm3": 7.75, "volume_Å3_per_atom": 13.91, "magnetic_order": "none", "formation_energy_with_spin_orbit_eV_per_atom": -2.117, "band_gap_with_spin_orbit_eV": 0.0, "states_at_fermi_level_with_spin_orbit_per_eV_per_atom": 0.03, "dimensions_of_bonding": 3, "is_polar": false, "nearest_neighbours_Å": {"Ga–O": 2.01, "Bi–O": 2.11, "Ba–O": 2.91}, "neighbours": {"Ba": "12 O at 2.91 Å [BaO₁₂ cuboctahedron]", "Bi": "6 O at 2.11 Å [BiO₆ octahedron]", "Ga": "6 O at 2.01 Å [GaO₆ octahedron]", "O": "1 Ga at 2.01 Å, 1 Bi at 2.11 Å (Ga–O–Bi 180°) and 4 Ba at 2.91 Å"}, "shortest_distances_of_other_pairs_Å": {"Ba–Bi": 3.56, "Ba–Ga": 3.56}, "lowest_mixture_of_other_formulas": [{"formula": "Ba2Bi2O7", "space_group": "Imma", "share_of_atoms": 0.412, "formation_energy_eV_per_atom": -1.831, "structure_is_by_analogy": true}, {"formula": "Ba3Ga4O9", "space_group": "P-1", "share_of_atoms": 0.4, "formation_energy_eV_per_atom": -2.528, "structure_is_from": "the Materials Project"}, {"formula": "Ba4Bi2O9", "space_group": "P-1", "share_of_atoms": 0.188, "formation_energy_eV_per_atom": -2.152, "structure_is_by_analogy": true}], "energy_above_that_mixture_meV_per_atom": 5}, "structure": {"cell": {"a": 8.225}, "sites": [["Ba", "8c", 0.25, 0.25, 0.25], ["Bi", "4a", 0, 0, 0], ["Ga", "4b", 0.5, 0.5, 0.5], ["O", "24e", 0.2562, 0, 0]], "relaxed_in": "r²SCAN", "before_relaxation": {"source": "a calculated one from the Alexandria database", "space_group": "Fm-3m", "cell": {"a": 8.367}, "sites": [["Ba", "8c", 0.25, 0.25, 0.25], ["Bi", "4a", 0, 0, 0], ["Ga", "4b", 0.5, 0.5, 0.5], ["O", "24e", 0.2572, 0, 0]]}}, "notes_on_the_results": {"notes": ["The states at the Fermi level are averaged over about 0.1 eV. Its bands overlap so little that this average may be what gives it most of them, so they and the Sommerfeld coefficient are only rough.", "Through its 12 O, Ba shares faces with 6 Ba, 4 Bi and 4 Ga, and corners with 12 Ba. Through its 6 O, Bi shares faces with 8 Ba, and corners with 6 Ga. Through its 6 O, Ga shares faces with 8 Ba, and corners with 6 Bi.", "The formation energy is relative to bcc Ba, rhombohedral Bi, α-Ga and O₂ molecules.", "No moments survive from a start with parallel spins.", "Any gap is under 0.05 eV, as the valence and conduction bands touch or nearly do.", "With spin–orbit coupling it has no gap, as the valence and conduction bands touch. Without it there is none, as they overlap by at least 0.02 eV.", "Its bands, in r²SCAN, touch or overlap only slightly, and that functional can close a real gap."]}, "run_times": {"relaxation_and_ground_state": ["The learned potential PET-MAD, first guess at the structure, which DFT may not use (10 atoms): 8 s on 4 vCPUs (AMD EPYC).", "r²SCAN single point, 4 runs (10 atoms): from 5 s (5×5×5 k-mesh, light settings) to 8 s (9×9×9 k-mesh) on 4 vCPUs (AMD EPYC), summing to 28 s.", "r²SCAN relaxation (10 atoms, 7×7×7 k-mesh, 5 steps): 10 s on 4 vCPUs (AMD EPYC).", "r²SCAN single point with band energies, 3 runs (10 atoms, 7×7×7 k-mesh): from 6 s (bands at 21 k-points) to 12 s (bands at 72 k-points) on 4 vCPUs (AMD EPYC), summing to 26 s.", "r²SCAN single point with band energies (10 atoms, 7×7×7 k-mesh, bands at 200 k-points): 10 s on 16 vCPUs (AMD EPYC).", "r²SCAN single point with density of states (10 atoms, 5×5×5 k-mesh, 10×10×10 k-mesh for the density of states): 6 s on 4 vCPUs (AMD EPYC).", "r²SCAN+SOC single point with density of states (10 atoms, 5×5×5 k-mesh, 10×10×10 k-mesh for the density of states): 18 s on 16 vCPUs (AMD EPYC).", "r²SCAN+SOC single point with band energies (10 atoms, 5×5×5 k-mesh, bands at 6 k-points): 12 s on 4 vCPUs (AMD EPYC).", "Together these used 13 vCPU-minutes."]}}